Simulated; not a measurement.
{"material": "amorphous Sc₀.₇Hf₀.₃O₁.₆₅ on monolayer WS₂", "family": "amorphous insulators on monolayer channels", "design": {"channel": "WS2", "host": "Sc", "guest": "Hf", "share": 0.3, "nitrogen": 0}, "what": "one periodic stack of amorphous Sc₀.₇Hf₀.₃O₁.₆₅ and monolayer WS₂, with two interfaces", "formula": "Hf13Sc30W12H8O75S24", "method": "A stack is periodic, with one perfect trigonal prismatic sheet of 12 formula units between the two faces of a film of the insulator. The film was melted and quenched alone by the learned potential PET-MAD, with every mass set to 25 u, and four hydrogens on each face, which extra anions balance (two H₂O in an oxide). Restraints kept it within 21 Å, the anions apart, and each hydrogen on an anion near its face. That potential, with D3's dispersion, laid the sheet on the film and set the stack's height. Then r²SCAN+rVV10 relaxed its atoms for up to about eight steps at Γ, and r²SCAN at one other k-point lined up the sheet and the film's middle by the potentials at their atoms. The insulator's edges are medians over 6 cells of the glass alone, which PET-MAD quenched and r²SCAN relaxed. They are from PBE0 with 1/ε∞ of exact exchange, in one snapshot of PET-MAD's zero-point and 300 K vibrations. The sheet is cut from the 2H crystal, as r²SCAN+rVV10 relaxes that. Its edges are the free sheet's in HSE06, each moved as spin–orbit coupling moves r²SCAN's. The code is our DFT code, but for the crystal, the spin–orbit shifts and the glass's ε∞, which are VASP's.", "check_against_measurements": {"summary": "This method failed its check, against 20 barriers for holes by photoemission on MoS₂ and WS₂ of one or more layers. A change of insulator was 1.31 eV off (root mean square), where 0.5 was allowed and predicting no change gives 1.28. The values were 1.0 eV off, and the worst, one each of TiO₂ and ZnO, 2.5 eV. Three changes of channel on silica were 0.95 eV off, against 0.57. Six conduction edges by internal photoemission were from 0.4 eV too low to 1.4 eV too high. These figures are from before hydrogen was tethered to the anions in the melt. The channel's gap, which the barrier for electrons subtracts, is unchecked, as are the density, the permittivity and the bonds.", "properties": {}}, "caveats": ["The barriers rest on the dipoles of the film's faces, which the potential and the assumed amount of hydrogen set, and the standard errors leave that out. The potential feels no long-range field, and nothing keeps a film unpolarised. So a stack's barriers are for the film's middle, between faces whose own can differ by 2 eV. An insulator that is grown on a sheet may meet it quite differently, and its screening of the sheet's gap isn't included.", "A stack has a gap if r²SCAN gives it over 0.3 eV at its one k-point. The others are averaged in, and the mean is unsound if they are the majority.", "By our own rule, a cell is partly crystallised if its cations' strongest Bragg peak is over half a perfect crystal's. Glassy ones have 0.15 to 0.4 of it, and some lie between.", "The hybrid's gaps of these glasses can miss those of real films by about 2 eV either way. Silica's is 9.9 eV against a measured 8.9 (Afanas'ev and Stesmans, 2000).", "The quick quench leaves defects in some films, such as molecules of water, or silicon with under four anions."], "this_stack": {"electron_barrier_ev": 2.363, "hole_barrier_ev": 1.517, "r2scan_gap_at_one_k_point_ev": 2.402}, "mean_of_all_stacks": {"electron_barrier_ev": 2.224, "hole_barrier_ev": 1.654, "percent_with_a_gap": 100.0}, "partly_crystallised": false, "strongest_bragg_peak_of_the_cations": 0.35, "closest_pair_across_without_hydrogen": {"atoms": "S–O", "angstrom": 2.96}, "hydrogens_on_no_anion": 0, "oxygens_with_two_or_more_hydrogens": 0, "quench_ps": 14.7, "structure_from_learned_potential": {"lattice_angstrom": [[10.97, 0.0, 0.0], [-5.485, 9.5, 0.0], [0.0, 0.0, 22.777]], "sites_fractional": [["W", 0.1304, 0.6425, 0.0576], ["S", 0.7973, 0.3096, 0.9887], ["S", 0.7972, 0.3097, 0.1263], ["W", 0.2969, 0.976, 0.0567], ["S", 0.9644, 0.6428, 0.9888], ["S", 0.9644, 0.6439, 0.1262], ["W", 0.1302, 0.1434, 0.056], ["S", 0.7976, 0.8098, 0.9883], ["S", 0.7962, 0.8092, 0.1257], ["W", 0.294, 0.4732, 0.0564], ["S", 0.9636, 0.1429, 0.9878], ["S", 0.9643, 0.1427, 0.1255], ["W", 0.4643, 0.8116, 0.0567], ["S", 0.1293, 0.4759, 0.9884], ["S", 0.1297, 0.4747, 0.1262], ["W", 0.4637, 0.3095, 0.0567], ["S", 0.13, 0.9755, 0.9881], ["S", 0.13, 0.9785, 0.1243], ["W", 0.6322, 0.6428, 0.0566], ["S", 0.2974, 0.3095, 0.9879], ["S", 0.2968, 0.3092, 0.1251], ["W", 0.7972, 0.9764, 0.0569], ["S", 0.4637, 0.6427, 0.9892], ["S", 0.461, 0.6404, 0.1222], ["W", 0.6311, 0.1429, 0.0573], ["S", 0.2968, 0.8094, 0.9884], ["S", 0.2981, 0.8102, 0.1255], ["W", 0.798, 0.4762, 0.0575], ["S", 0.4639, 0.1426, 0.9883], ["S", 0.4634, 0.1431, 0.1256], ["W", 0.9634, 0.8091, 0.0572], ["S", 0.6318, 0.4761, 0.9884], ["S", 0.6296, 0.4761, 0.1253], ["W", 0.9632, 0.309, 0.0572], ["S", 0.6311, 0.9768, 0.9881], ["S", 0.6308, 0.9758, 0.1258], ["O", 0.4943, 0.1042, 0.5675], ["Sc", 0.942, 0.4832, 0.6561], ["Hf", 0.2431, 0.5361, 0.5398], ["O", 0.9075, 0.9504, 0.8527], ["O", 0.0669, 0.9101, 0.4787], ["O", 0.617, 0.9581, 0.6303], ["O", 0.1019, 0.0205, 0.6286], ["O", 0.2558, 0.2806, 0.4242], ["O", 0.6674, 0.7539, 0.5914], ["O", 0.2402, 0.1491, 0.8707], ["Sc", 0.5372, 0.1035, 0.4778], ["O", 0.7844, 0.2896, 0.6099], ["Sc", 0.3371, 0.7918, 0.4289], ["O", 0.1961, 0.9029, 0.2405], ["O", 0.4673, 0.2316, 0.4593], ["Sc", 0.7202, 0.6119, 0.6082], ["Sc", 0.775, 0.2479, 0.3502], ["O", 0.756, 0.7008, 0.3536], ["O", 0.1833, 0.3088, 0.6709], ["Sc", 0.1111, 0.3568, 0.744], ["Hf", 0.4107, 0.0812, 0.734], ["Sc", 0.0344, 0.5267, 0.4268], ["O", 0.8155, 0.424, 0.3886], ["O", 0.3209, 0.4076, 0.7766], ["Sc", 0.9119, 0.0905, 0.3071], ["O", 0.6015, 0.4974, 0.4465], ["O", 0.7575, 0.9805, 0.7266], ["Sc", 0.0511, 0.2347, 0.4315], ["O", 0.4386, 0.7391, 0.7196], ["Sc", 0.7592, 0.7793, 0.2715], ["Sc", 0.6065, 0.2936, 0.6196], ["Hf", 0.4164, 0.6241, 0.7946], ["O", 0.1362, 0.2542, 0.2913], ["Sc", 0.819, 0.0409, 0.8108], ["O", 0.0819, 0.4049, 0.479], ["O", 0.5702, 0.7255, 0.2374], ["Sc", 0.8633, 0.5943, 0.3353], ["Sc", 0.4273, 0.3776, 0.5018], ["O", 0.4273, 0.5812, 0.484], ["Sc", 0.9112, 0.8345, 0.4191], ["O", 0.4371, 0.5256, 0.3346], ["O", 0.2579, 0.1596, 0.5324], ["Sc", 0.2462, 0.0874, 0.4483], ["Sc", 0.3109, 0.322, 0.3398], ["O", 0.2887, 0.1636, 0.7579], ["Hf", 0.9104, 0.2996, 0.5415], ["O", 0.4492, 0.754, 0.8595], ["Hf", 0.1124, 0.1935, 0.5919], ["Hf", 0.1142, 0.9877, 0.299], ["O", 0.6105, 0.221, 0.2951], ["O", 0.0692, 0.6749, 0.6857], ["O", 0.0726, 0.4617, 0.5942], ["O", 0.5453, 0.5377, 0.6721], ["O", 0.8605, 0.1324, 0.3893], ["O", 0.3896, 0.8711, 0.3034], ["O", 0.3336, 0.9135, 0.7808], ["Hf", 0.3975, 0.2986, 0.828], ["Hf", 0.0468, 0.7344, 0.5191], ["O", 0.7823, 0.6072, 0.2537], ["O", 0.2035, 0.5627, 0.7718], ["Sc", 0.6272, 0.7884, 0.6829], ["Hf", 0.0731, 0.412, 0.2842], ["O", 0.0335, 0.0287, 0.3749], ["Sc", 0.4374, 0.7115, 0.3025], ["O", 0.9286, 0.7093, 0.5874], ["Sc", 0.2852, 0.0525, 0.5958], ["O", 0.3409, 0.9349, 0.6656], ["O", 0.9236, 0.1684, 0.6149], ["Hf", 0.6973, 0.5724, 0.7393], ["Sc", 0.4426, 0.0539, 0.3378], ["Sc", 0.7334, 0.4338, 0.4726], ["O", 0.7741, 0.1884, 0.8296], ["O", 0.7244, 0.8213, 0.4532], ["O", 0.5093, 0.9035, 0.4989], ["O", 0.1901, 0.6697, 0.4877], ["O", 0.9189, 0.5001, 0.5141], ["O", 0.9112, 0.3321, 0.7185], ["O", 0.4889, 0.7661, 0.3894], ["O", 0.9855, 0.5383, 0.2847], ["O", 0.8054, 0.7436, 0.6851], ["O", 0.5133, 0.1831, 0.8252], ["Sc", 0.0119, 0.8285, 0.6735], ["Sc", 0.3771, 0.3535, 0.6965], ["O", 0.3372, 0.972, 0.4204], ["O", 0.2807, 0.3837, 0.5621], ["O", 0.25, 0.5954, 0.2636], ["O", 0.3112, 0.1365, 0.3274], ["Sc", 0.5674, 0.6257, 0.4035], ["O", 0.7414, 0.2425, 0.4884], ["Hf", 0.4318, 0.8988, 0.593], ["O", 0.4101, 0.2106, 0.6543], ["O", 0.9245, 0.6605, 0.437], ["O", 0.992, 0.1653, 0.5136], ["O", 0.6028, 0.0842, 0.3906], ["O", 0.5518, 0.372, 0.76], ["Sc", 0.7291, 0.2988, 0.7819], ["O", 0.62, 0.1725, 0.7098], ["O", 0.4715, 0.4966, 0.8653], ["O", 0.8217, 0.5218, 0.7948], ["Sc", 0.6775, 0.9472, 0.401], ["O", 0.1842, 0.6723, 0.3742], ["O", 0.3913, 0.7021, 0.583], ["O", 0.0385, 0.7986, 0.3315], ["O", 0.6198, 0.6863, 0.7722], ["Hf", 0.0875, 0.0344, 0.8111], ["O", 0.7527, 0.4772, 0.6674], ["O", 0.8769, 0.2385, 0.275], ["O", 0.024, 0.1684, 0.7826], ["O", 0.6113, 0.4271, 0.5562], ["O", 0.9459, 0.9586, 0.2545], ["Sc", 0.5746, 0.7625, 0.5225], ["O", 0.0528, 0.3886, 0.3687], ["O", 0.7173, 0.9173, 0.3177], ["O", 0.2342, 0.8644, 0.5606], ["Hf", 0.7718, 0.1299, 0.672], ["Sc", 0.2557, 0.7498, 0.7295], ["Sc", 0.1747, 0.7291, 0.2916], ["O", 0.0578, 0.8866, 0.7549], ["H", 0.82, 0.5854, 0.2197], ["H", 0.6278, 0.2374, 0.2536], ["H", 0.5245, 0.6545, 0.2074], ["H", 0.2602, 0.9399, 0.2079], ["H", 0.4918, 0.1034, 0.85], ["H", 0.4537, 0.7312, 0.8999], ["H", 0.9196, 0.5862, 0.8027], ["H", 0.5476, 0.546, 0.8925]]}, "structure_after_r2scan": {"lattice_angstrom": [[10.97, 0.0, 0.0], [-5.485, 9.5, 0.0], [0.0, 0.0, 22.777]], "sites_fractional": [["W", 0.0751, 0.6041, 0.0553], ["S", 0.7412, 0.2705, 0.9866], ["S", 0.7412, 0.2713, 0.125], ["W", 0.2407, 0.9374, 0.0548], ["S", 0.9083, 0.603, 0.9859], ["S", 0.9089, 0.6056, 0.1235], ["W", 0.0746, 0.1044, 0.0546], ["S", 0.7409, 0.7712, 0.9854], ["S", 0.7442, 0.7717, 0.1229], ["W", 0.2407, 0.4372, 0.0558], ["S", 0.9076, 0.1052, 0.986], ["S", 0.9081, 0.1038, 0.1242], ["W", 0.4084, 0.7715, 0.0555], ["S", 0.0743, 0.4368, 0.9867], ["S", 0.0741, 0.4374, 0.1251], ["W", 0.4071, 0.2709, 0.0555], ["S", 0.0757, 0.9387, 0.9849], ["S", 0.0737, 0.9374, 0.123], ["W", 0.5744, 0.6044, 0.0551], ["S", 0.2415, 0.2727, 0.9866], ["S", 0.2401, 0.2697, 0.1246], ["W", 0.7415, 0.9379, 0.0549], ["S", 0.4064, 0.6046, 0.9866], ["S", 0.4069, 0.6035, 0.1237], ["W", 0.5752, 0.1044, 0.0558], ["S", 0.2418, 0.7707, 0.9862], ["S", 0.2414, 0.7712, 0.1241], ["W", 0.7415, 0.4372, 0.0555], ["S", 0.4088, 0.1048, 0.9866], ["S", 0.4073, 0.1038, 0.1242], ["W", 0.909, 0.7716, 0.0538], ["S", 0.5747, 0.4363, 0.9868], ["S", 0.5743, 0.4379, 0.1243], ["W", 0.9074, 0.2709, 0.0558], ["S", 0.5745, 0.9383, 0.9864], ["S", 0.5755, 0.9375, 0.1247], ["O", 0.5096, 0.1101, 0.5692], ["Sc", 0.9575, 0.4988, 0.6529], ["Hf", 0.2615, 0.5466, 0.5391], ["O", 0.9285, 0.9577, 0.851], ["O", 0.0797, 0.9183, 0.4892], ["O", 0.6341, 0.9658, 0.6293], ["O", 0.1167, 0.0277, 0.628], ["O", 0.2793, 0.2973, 0.4254], ["O", 0.6908, 0.7636, 0.5913], ["O", 0.2634, 0.1603, 0.8713], ["Sc", 0.5534, 0.1075, 0.4795], ["O", 0.8011, 0.2992, 0.6075], ["Sc", 0.352, 0.8013, 0.4288], ["O", 0.2105, 0.9258, 0.2422], ["O", 0.4978, 0.248, 0.4614], ["Sc", 0.7353, 0.6167, 0.6103], ["Sc", 0.7968, 0.2634, 0.3557], ["O", 0.7751, 0.7278, 0.3562], ["O", 0.1979, 0.3157, 0.6705], ["Sc", 0.1281, 0.3678, 0.7441], ["Hf", 0.4292, 0.0912, 0.7362], ["Sc", 0.0453, 0.5379, 0.4289], ["O", 0.8227, 0.4378, 0.391], ["O", 0.3373, 0.4196, 0.7752], ["Sc", 0.9065, 0.1013, 0.2919], ["O", 0.6197, 0.5123, 0.4478], ["O", 0.7774, 0.9925, 0.7249], ["Sc", 0.0678, 0.2422, 0.4273], ["O", 0.4526, 0.7462, 0.719], ["Sc", 0.7684, 0.783, 0.2719], ["Sc", 0.6221, 0.2988, 0.6219], ["Hf", 0.4331, 0.6358, 0.7958], ["O", 0.1398, 0.261, 0.3001], ["Sc", 0.8389, 0.0485, 0.809], ["O", 0.1026, 0.4162, 0.4772], ["O", 0.5746, 0.7068, 0.234], ["Sc", 0.8788, 0.6129, 0.3409], ["Sc", 0.4419, 0.3866, 0.5022], ["O", 0.4456, 0.5968, 0.4841], ["Sc", 0.9288, 0.8509, 0.427], ["O", 0.4526, 0.5382, 0.3347], ["O", 0.2803, 0.1715, 0.5332], ["Sc", 0.2534, 0.0918, 0.4505], ["Sc", 0.3298, 0.334, 0.3404], ["O", 0.3091, 0.1775, 0.7595], ["Hf", 0.9296, 0.3086, 0.5395], ["O", 0.4707, 0.775, 0.8589], ["Hf", 0.1287, 0.2012, 0.5915], ["Hf", 0.1282, 0.0044, 0.3049], ["O", 0.6339, 0.2362, 0.2992], ["O", 0.0866, 0.6808, 0.6896], ["O", 0.0889, 0.4742, 0.592], ["O", 0.5647, 0.5535, 0.6728], ["O", 0.8807, 0.1266, 0.3783], ["O", 0.4034, 0.8854, 0.3027], ["O", 0.365, 0.9274, 0.785], ["Hf", 0.4171, 0.314, 0.828], ["Hf", 0.0628, 0.7394, 0.5225], ["O", 0.7869, 0.6082, 0.2589], ["O", 0.2223, 0.5757, 0.7756], ["Sc", 0.6429, 0.7968, 0.6827], ["Hf", 0.0834, 0.4303, 0.2884], ["O", 0.0751, 0.0405, 0.3886], ["Sc", 0.4536, 0.725, 0.2992], ["O", 0.9459, 0.696, 0.5935], ["Sc", 0.3028, 0.0617, 0.5975], ["O", 0.3562, 0.9442, 0.6688], ["O", 0.9394, 0.1761, 0.6115], ["Hf", 0.7151, 0.5854, 0.7414], ["Sc", 0.4621, 0.0689, 0.3386], ["Sc", 0.7331, 0.4278, 0.4745], ["O", 0.7923, 0.1956, 0.8268], ["O", 0.7363, 0.8371, 0.4536], ["O", 0.512, 0.9058, 0.5009], ["O", 0.2051, 0.6807, 0.4885], ["O", 0.9289, 0.5036, 0.5112], ["O", 0.9288, 0.3422, 0.7163], ["O", 0.5024, 0.7767, 0.3864], ["O", 0.9988, 0.5564, 0.2879], ["O", 0.8266, 0.753, 0.6867], ["O", 0.5389, 0.2042, 0.8256], ["Sc", 0.0334, 0.8366, 0.6745], ["Sc", 0.3951, 0.3666, 0.6963], ["O", 0.3524, 0.9846, 0.4211], ["O", 0.2966, 0.3931, 0.562], ["O", 0.261, 0.6069, 0.263], ["O", 0.3325, 0.1532, 0.3246], ["Sc", 0.5782, 0.6367, 0.4056], ["O", 0.7615, 0.2431, 0.4849], ["Hf", 0.4441, 0.9036, 0.5956], ["O", 0.4255, 0.2197, 0.6559], ["O", 0.9505, 0.6809, 0.4367], ["O", 0.0124, 0.1751, 0.5098], ["O", 0.6212, 0.0896, 0.3914], ["O", 0.5663, 0.3865, 0.7599], ["Sc", 0.7546, 0.3123, 0.7794], ["O", 0.6371, 0.1826, 0.7085], ["O", 0.479, 0.5119, 0.8651], ["O", 0.839, 0.5324, 0.7962], ["Sc", 0.6933, 0.9527, 0.3933], ["O", 0.2005, 0.6772, 0.3737], ["O", 0.4092, 0.709, 0.5849], ["O", 0.057, 0.8131, 0.3326], ["O", 0.6372, 0.7006, 0.7727], ["Hf", 0.111, 0.0467, 0.811], ["O", 0.7639, 0.4807, 0.6704], ["O", 0.8912, 0.2649, 0.2697], ["O", 0.0441, 0.1783, 0.7824], ["O", 0.6256, 0.4335, 0.5582], ["O", 0.9581, 0.9638, 0.2576], ["Sc", 0.5938, 0.7784, 0.5248], ["O", 0.0349, 0.3879, 0.3712], ["O", 0.7118, 0.9242, 0.305], ["O", 0.2459, 0.8679, 0.566], ["Hf", 0.7897, 0.1401, 0.67], ["Sc", 0.2725, 0.7609, 0.7328], ["Sc", 0.1893, 0.7469, 0.292], ["O", 0.0921, 0.9024, 0.7545], ["H", 0.8287, 0.579, 0.2288], ["H", 0.6616, 0.2594, 0.2588], ["H", 0.5315, 0.613, 0.2179], ["H", 0.2933, 0.9789, 0.2184], ["H", 0.5226, 0.1272, 0.8514], ["H", 0.4273, 0.8326, 0.8588], ["H", 0.9371, 0.5973, 0.8038], ["H", 0.5377, 0.5688, 0.8968]]}, "definitions": "The barrier for holes is the channel's valence edge less the insulator's, and that for electrons is the insulator's conduction edge less the channel's. By our own rule, the glass's valence edge passes over one filled level for every 20 anions, which in oxides usually puts it 0.2 to 0.7 eV under the highest, and with nitrogen can put it further. Its conduction edge passes over up to as many empty levels that are spread over fewer than ten atoms.", "run_times": ["r²SCAN and HSE06 on the channel in our DFT code, 2 runs (3 to 12 atoms): 22 to 28 s each on 16 vCPUs (AMD EPYC, Intel Xeon).", "melt, quench and vibrations of the glass with PET-MAD, 6 runs (106 atoms): 2,144 to 2,496 s each on 4 vCPUs (AMD EPYC).", "r²SCAN relaxation of the glass in our DFT code, 6 runs (106 atoms): 123 to 432 s each on 16 vCPUs (AMD EPYC).", "levels of the glass in our DFT code, once with HSE06 and twice with dielectric-dependent PBE0, 6 runs (106 atoms): 331 to 593 s each on 16 vCPUs (AMD EPYC).", "melt and quench of the film with PET-MAD, 16 runs (126 atoms): 1,085 to 2,797 s each on 4 vCPUs (AMD EPYC, Intel Xeon).", "relaxation of the sheet on the film with PET-MAD and D3, 16 runs (162 atoms): 327 to 798 s each on 4 vCPUs (AMD EPYC, Intel Xeon).", "r²SCAN+rVV10 relaxation of the stack in our DFT code, 16 runs (162 atoms): 75 to 151 s each on 16 vCPUs (AMD EPYC, Intel Xeon)."]}